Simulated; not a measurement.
{"what": "Modifying a surface, as before an etch: added N, on bare Nb(110)", "coverage": "9 N atoms in the cell, which is 9.8 per nm², or 3/4 for each (1×1) cell of the unreconstructed face", "series": "The coverage changes, through 1, 3, 4, 6, 9, 12 and 18 in the cell.", "method": "Plane-wave PAW DFT in our DFT code, with a smooth cutoff centred on 570 eV, a shifted 3×4 mesh, a dipole correction, and Gaussian smearing of 0.2 eV, extrapolated to zero. Slabs and gases were relaxed in r²SCAN+rVV10. RPBE and rev-vdW-DF2 are single points on the r²SCAN+rVV10 structures and lattice, and of those only rev-vdW-DF2 has dispersion. The cell keeps the untreated lattice, so a modified layer can be strained. Energies have no zero-point, thermal or spin–orbit terms, and none is a barrier. Each slab's energy had a search for lower electronic states, spin-polarised ones included. Each gas is the lowest of a few shapes, in each functional's own lowest spin, which needn't be the measured ground state.", "starting_surface": "Nb₆₀, over 92.1 Å². The slab was cut from the bulk crystal, with 5 atomic layers. The lowest 2 are held at the bulk's places.", "search": "Basin hopping with short anneals, on the learned potentials PET-MAD-XS and PET-MAD-S (1.6), which have no spin, tried 10,868 structures, with the added atoms on the surface, in its bonds and beneath it. From the lowest, 200 more were tried on another learned potential. The lowest structures at a lower coverage (repeated at other sites) and with other added elements were also tried here, first on a learned potential. The surface's own atoms could move, but none was added or lost. A structure didn't count if a molecule had come off, if two like added atoms had bonded, if one lay among the held atoms, or if it stood over 6 Å above the starting top. DFT calculated 17 of them and relaxed 16, with PET-MAD-S choosing the optimiser's steps. DFT ranked them without spin, apart from the few that had a search for lower states, and then tried 10 of the others again with spin. The lowest in this cell needn't be the real surface's form, nor one that it can reach.", "known_errors": "This kind's check against measurements passed for structures, and missed for energies and levels. In r²SCAN+rVV10, 25 bond lengths of adatoms on metals, Si and Ge were off by a mean 1.3% (0.03 Å), and the commonest site was right in all 30 layers, though for I on Ni(100) the lowest structure was a rebuilt one, and not the measured overlayer. It overbound H, O, Cl and I on metals by a mean 12% of the bond to the free atom (0.41 eV in 14 cases, against a mark of 8%), and by 28% in the four with a halogen. On those 14, rev-vdW-DF2 erred by 12% and RPBE by 5%. They take the lowest calculated coverage, which can be below the measured one. In r²SCAN+rVV10, eight changes of a work function, ionisation energy or electron affinity were off by a mean 38% (0.51 eV, against a mark of 25%), and 11 of 12 measured signs were right. The largest error was 87% (2.6 eV), for O on diamond, where the search found a rebuilt layer that the real surface needn't have. Against nine measured enthalpies of reactions among main-group gases, the bare electronic energies were off by a mean 2% (0.16 eV) in r²SCAN+rVV10, 8% in RPBE, 5% in rev-vdW-DF2 and 2% in HSE06. Against four of tungsten's fluorides, which also lack spin–orbit coupling, r²SCAN+rVV10 overbound by a mean 7% (0.9 eV). Removal energies haven't been checked against measurements, and aren't etch rates. They can jump by several eV between coverages, with how well the hole heals. Of about 1,600 whose remaining atoms another calculation also reached, a fifth were over 10% lower with the rest in its lowest known form. RPBE's removal energies can be far below the others'. In one test each on Si, TiN and HfO₂, relaxing the slabs in RPBE at its own volume raised them by 1, 5 and 19% (up to 0.65 eV), which closed under a fifth of that difference. A second search, twice as hard and from another seed, ended over 0.05 eV a cell above or below the first in 3 of 78 plain overlayers, and in 33 of 76 rebuilt layers. Those 33 differed by a median 3% of the mean reaction energy (0.04 eV), and four by over 10%. On the same structures and one k-point, VASP differed from our DFT code by a mean 0.7% in both 173 reaction energies (0.01 eV) and 100 removal energies (0.03 eV). Lower structures can still have been missed. A rebuilt layer's shift of levels depends on the structure that its search ended in, which all the methods share. In 76 such layers a second search moved it by a mean 22% (0.24 eV) in r²SCAN+rVV10, and by up to 2 eV, with a change of sign. It moved 78 plain overlayers' shifts by a mean 4%, and seven of those by 0.05 to 0.5 eV.", "lowest_structure_in_r²SCAN+rVV10": "Back bonds broken in the cell: 2. Added atoms that lie beneath a neighbour: 3. Atoms other than H, N, O, S and halogens that lie over 1.2 Å from the starting places that they best match: 1 Nb (up to 1.8 Å; 1 lifted by over 1.5 Å, and at most 1.5). New bonds among the surface's own atoms: 1 Nb–Nb.", "reaction_energies_eV (negative is downhill)": [{"reaction": "1/2 N₂(g) → N(surface)", "mean_from_the_starting_surface": {"r²SCAN+rVV10": -2.91, "RPBE": -2.11, "rev-vdW-DF2": -2.65}, "methods_on_its_sign": "they agree", "mean_from_6_to_9_in_the_cell": {"r²SCAN+rVV10": -2.82, "RPBE": -2.03, "rev-vdW-DF2": -2.59}}, {"reaction": "N(g) → N(surface)", "mean_from_the_starting_surface": {"r²SCAN+rVV10": -7.7, "RPBE": -7.16, "rev-vdW-DF2": -7.81}, "methods_on_its_sign": "they agree"}, {"reaction": "NH₃(g) → N(surface) + 3/2 H₂(g)", "mean_from_the_starting_surface": {"r²SCAN+rVV10": -1.91, "RPBE": -1.3, "rev-vdW-DF2": -1.81}, "methods_on_its_sign": "they agree"}], "taking_off_an_atom": {"about": "The energy to take one atom of the surface into the gas, alone or with ligands from within 5 Å. PET-MAD-S ranked up to 12 unlike atoms that have enough within that reach, mostly with only their own and the nearest others, and DFT relaxed what the easiest of those left behind. That had no further search, so each value is an upper bound on its reaction's energy in this cell. A lone atom was taken from a modified site. Bonds and moves are net changes, since a like atom can drop into the hole. Only these products were tried.", "from_this_surface": [{"leaves_as": "Nb(g)", "its_unpaired_electrons_in_r²SCAN+rVV10": 5, "energy_eV": {"r²SCAN+rVV10": 7.35, "RPBE": 6.61, "rev-vdW-DF2": 7.87}, "methods_on_the_sign": "they agree", "bonds_cut": {"Nb–Nb": 7, "Nb–N": 3}, "atoms_tried": 12, "largest_move_of_the_rest_Å": 0.27}], "from_the_starting_surface": [{"leaves_as": "Nb(g)", "its_unpaired_electrons_in_r²SCAN+rVV10": 5, "energy_eV": {"r²SCAN+rVV10": 8.08, "RPBE": 7.62, "rev-vdW-DF2": 8.63}, "methods_on_the_sign": "they agree", "bonds_cut": {"Nb–Nb": 6}, "atoms_tried": 2, "largest_move_of_the_rest_Å": 0.13}]}, "the_modified_layer": {"about": "All in r²SCAN+rVV10, as means over each group. For the surface's own atoms, two numbers are the values before and after the modification. Bonds are judged by distance. A back bond joins two of the starting surface's atoms, other than H and terminal groups, and counts as broken once it's 25% longer or another atom has gone into it. ICOHP (more negative for a stronger covalent bond, and not a bond energy) and the bond order ICOBI come from our DFT code's own, still provisional projection, and compare only between bonds of the same elements. Bader's charges are left out where their basins are in doubt. Löwdin's depend on the projection, and show only trends.", "added_atoms": [{"atoms": "3 N, bonded to 6 Nb, with at least one of those over 0.6 Å above it", "height_over_those_Å": 0.01, "Bader_charge_e": -1.74, "Löwdin_charge_e": -0.68, "N–Nb": {"length_Å": 2.162, "range_Å": [2.04, 2.32], "ICOHP_eV": -3.46, "ICOBI": 0.47}}, {"atoms": "3 N, bonded to 4 Nb", "height_over_those_Å": 0.52, "Bader_charge_e": -1.62, "Löwdin_charge_e": -0.76, "N–Nb": {"length_Å": 2.127, "range_Å": [2.04, 2.43], "ICOHP_eV": -4.34, "ICOBI": 0.64}}, {"atoms": "3 N, bonded to 5 Nb", "height_over_those_Å": 0.65, "Bader_charge_e": -1.66, "Löwdin_charge_e": -0.74, "N–Nb": {"length_Å": 2.169, "range_Å": [2.03, 2.47], "ICOHP_eV": -3.78, "ICOBI": 0.54}}], "lowest_and_highest_added_atom_over_the_starting_top_Å": [-3.35, 1.49], "mean_distance_to_the_nearest_like_added_atom_Å": {"N": 3.28}, "the_surface's_atoms": [{"atoms": "11 Nb, bonded to 1 N of the added atoms", "rise_Å": 0.08, "Bader_charge_e": [0.05, 0.33], "change_of_Löwdin_charge_e": 0.14, "back_bonds_an_atom": {"before": 8.0, "kept": 7.9, "broken": 0.1, "new": {"Nb": 0.4}}, "kept_back_bonds": {"to": "Nb", "length_Å": [2.845, 2.931], "ICOHP_eV": [-1.86, -1.59], "ICOBI": [0.456, 0.393]}}, {"atoms": "10 Nb, bonded to 2 N of the added atoms", "rise_Å": 0.19, "Bader_charge_e": [-0.06, 0.7], "change_of_Löwdin_charge_e": 0.34, "back_bonds_an_atom": {"before": 6.4, "kept": 6.2, "broken": 0.2, "new": {"Nb": 1.2}}, "kept_back_bonds": {"to": "Nb", "length_Å": [2.829, 2.954], "ICOHP_eV": [-2.07, -1.43], "ICOBI": [0.569, 0.375]}}, {"atoms": "1 lifted Nb, bonded to 2 N of the added atoms", "rise_Å": 1.53, "Bader_charge_e": [-0.1, 0.66], "change_of_Löwdin_charge_e": 0.47, "back_bonds_an_atom": {"before": 6.0, "kept": 5.0, "broken": 1.0, "new": {"Nb": 1.0}}, "kept_back_bonds": {"to": "Nb", "length_Å": [2.838, 2.994], "ICOHP_eV": [-2.14, -1.41], "ICOBI": [0.601, 0.463]}}, {"atoms": "4 Nb, bonded to 3 N of the added atoms", "rise_Å": 0.4, "Bader_charge_e": [-0.05, 0.91], "change_of_Löwdin_charge_e": 0.46, "back_bonds_an_atom": {"before": 6.5, "kept": 6.5, "new": {"Nb": 1.5}}, "kept_back_bonds": {"to": "Nb", "length_Å": [2.83, 2.959], "ICOHP_eV": [-2.06, -1.26], "ICOBI": [0.563, 0.32]}}], "broken_back_bonds_in_the_cell": 2}, "levels_eV": {"work_function_before_and_after": {"r²SCAN+rVV10": [4.69, 3.82], "RPBE": [4.38, 3.6], "rev-vdW-DF2": [4.72, 4.05]}, "its_change": {"r²SCAN+rVV10": -0.87, "RPBE": -0.79, "rev-vdW-DF2": -0.67}}, "other_structures": {"others_that_r²SCAN+rVV10_relaxed_to_within_0.01_to_0.2_eV_a_cell": 6, "some_with_other_sites_or_bonds (which needn't be the next lowest)": [{"r²SCAN+rVV10_energy_above_this_one_eV_a_cell": 0.04, "added_atoms": "4 N bonded to 5 Nb; 3 N bonded to 6 Nb, with at least one of those over 0.6 Å above it; 1 N bonded to 3 Nb; 1 N bonded to 4 Nb. Broken bonds of the surface's own: 2. New ones: 6."}, {"r²SCAN+rVV10_energy_above_this_one_eV_a_cell": 3.1, "added_atoms": "4 N bonded to 3 Nb; 4 N bonded to 5 Nb; 1 N bonded to 4 Nb. Broken bonds of the surface's own: 0. New ones: 4."}]}, "structure": {"about": "Relaxed in r²SCAN+rVV10, in Cartesian Å, and without its 24 deepest atoms.", "cell": [[10.925, 0.0, 0.0], [-3.973, 8.427, 0.0], [0.0, 0.0, 29.0]], "added": ["N -0.88 3.23 12.71", "N 3.14 3.66 12.50", "N 6.04 2.56 11.93", "N -1.30 6.81 11.58", "N 6.83 7.98 11.58", "N 2.75 7.17 11.42", "N 7.13 4.34 10.35", "N 0.07 3.66 8.00", "N 5.55 3.70 7.87"], "others": ["Nb 1.27 2.89 12.75", "Nb 8.01 3.38 12.00", "Nb 1.79 0.34 11.54", "Nb 10.00 1.50 11.53", "Nb 3.99 2.08 11.51", "Nb 6.90 0.77 11.50", "Nb 5.19 4.48 11.46", "Nb -0.46 4.82 11.46", "Nb 4.93 7.19 11.44", "Nb 0.59 7.52 11.32", "Nb 2.42 5.16 11.30", "Nb 7.72 6.09 11.30", "Nb 0.85 2.59 9.61", "Nb 6.19 2.64 9.48", "Nb 7.00 8.24 9.20", "Nb -1.89 4.04 9.18", "Nb 8.56 1.22 9.16", "Nb -1.46 6.89 9.12", "Nb 3.84 6.85 9.05", "Nb 3.15 1.19 9.01", "Nb 1.54 8.33 8.97", "Nb 3.61 3.99 8.92", "Nb 0.92 5.44 8.86", "Nb 6.30 5.52 8.84", "Nb -0.88 2.10 6.85", "Nb 7.43 3.46 6.75", "Nb 7.04 0.68 6.74", "Nb 1.54 0.64 6.73", "Nb 1.92 3.43 6.73", "Nb 4.59 2.11 6.71", "Nb 5.49 7.74 6.68", "Nb 7.92 6.35 6.68", "Nb 2.46 6.33 6.64", "Nb 0.00 7.71 6.64", "Nb -0.61 5.01 6.54", "Nb 4.87 5.05 6.45"]}, "run_times": ["r²SCAN+rVV10 relaxation of the starting surface in our DFT code, with other functionals' single points (60 atoms): 4,044 s on 16 vCPUs (Intel Xeon).", "r²SCAN+rVV10 relaxations of a gas in our DFT code, with other functionals' single points, 5 runs (1 to 4 atoms): 29 to 966 s each on 8 vCPUs (AMD EPYC, Intel Xeon).", "relaxations with the treatment undone, on the learned potential PET-MAD-S (1.6): 15 s on 32 vCPUs (Intel Xeon 6975P-C).", "r²SCAN+rVV10 relaxations of the surfaces that products leave behind, in our DFT code, with other functionals' single points, 2 runs (59 to 68 atoms): 915 to 1,802 s each on 32 vCPUs (AMD EPYC, AMD EPYC 9755).", "basin hopping on the learned potentials PET-MAD-XS and PET-MAD-S (1.6), 2 runs (69 atoms): 972 to 988 s each on 16 vCPUs (Intel Xeon).", "random changes to structures, with no calculation: 6 s on 4 vCPUs (Intel Xeon).", "relaxations with a learned potential, and not DFT, 3 runs (69 atoms): 2 to 21 s each on one shared H100.", "r²SCAN+rVV10 relaxations of a coverage's candidates in our DFT code, with other functionals' single points, 2 runs (69 atoms): 4,513 to 4,933 s each on 32 vCPUs (AMD EPYC)."]}